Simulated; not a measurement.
{"formula": "Mg3Sc4Se8", "space_group": "C2/m", "property": "band gap", "method": {"name": "HSE06, without phonons or spin–orbit coupling", "program": "dft", "known_error": "In our tests HSE06 left no gap in two magnets that are measured to have one of about 1 eV or more."}, "notes": ["The calculation keeps the crystal's symmetry, so it could miss a gap that needs orbitals or charges to order, or atoms to pair."], "caution": "Some of these results are doubtful; see the notes after them.", "values": {"band_gap_eV": 0.0, "sizes_of_the_largest_moments_within_atomic_spheres_μB": {"Sc": 0.26}}, "structure": {"cell": {"a": 10.889, "b": 10.881, "c": 7.698, "beta": 134.66}, "sites": [["Mg", "2a", 0, 0, 0], ["Mg", "4e", 0.25, 0.25, 0], ["Sc", "2b", 0, 0.5, 0], ["Sc", "2d", 0, 0.5, 0.5], ["Sc", "4f", 0.25, 0.25, 0.5], ["Se", "4g", 0, 0.2482, 0], ["Se", "4h", 0, 0.2496, 0.5], ["Se", "4i", 0.2487, 0, 0.4989], ["Se", "4i", 0.252, 0, 0.0048]], "relaxed_in": "r²SCAN", "starting_structure": "a calculated one from the Alexandria database"}, "ground_state": {"method": "r²SCAN", "program": "dft", "energy_above_hull_meV_per_atom": 50, "band_gap_eV": 0.0, "magnetic_order": "antiferromagnetic", "kind_of_order_is_decided_in_this_method": false}, "notes_on_the_results": {"notes": ["HSE06's run for the gap ends with other moments than the ground state's: the net moment per formula unit goes from 0.00 to 0.52 μB.", "The remaining notes are on the crystal's structure and ground state.", "The magnetic order is undecided, since the lowest states are too close to rank with confidence. Only some starts reach its moments, and DFT often gives such a metal moments that the real one lacks, so this one's may not be real."]}, "run_times": {"this_property": ["HSE06 single point with band energies (30 atoms, 18 k-points, bands at 11 k-points, spin-polarised): 4.6 min on 32 vCPUs (Intel Xeon)."]}}